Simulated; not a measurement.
{"formula": "Ba3MnTi2O8", "space_group": "P-3m1", "property": "Bader charges", "method": {"name": "r²SCAN+U (U = 1.7 eV on Mn and 1.4 eV on Ti), with Bader's analysis of the density", "program": "our DFT code", "known_error": "In our tests on over 100 crystals, our DFT code's and VASP's mean charges of an element differed by 0.01 e in the median, and by about 0.3 e at most, in perchlorates, where our DFT code's match a calculation with all the electrons."}, "notes": ["Sites are numbered by element in the order of the structure's list, and are given only where an element's atoms differ by 0.05 e or more.", "A Bader charge is not an oxidation state: in a salt it's usually smaller, and in an alloy it also counts how the atoms share the space.", "Our own script averages the atoms' charges, and gives any maximum of the density on a bond between two like atoms of a non-metal or metalloid to those atoms.", "The remaining notes are on the crystal's structure and ground state.", "In our tests on oxides of divalent Mn or Ni, the gap in r²SCAN with a U was mostly too narrow, by up to 1.8 eV.", "r²SCAN+U can choose the wrong magnetic order, or give one to a crystal that really has none."], "caution": "The crystal's structure or ground state is in some doubt; see the notes after the results.", "structure": {"cell": {"a": 5.853, "c": 7.489}, "sites": [["Ba", "1a", 0, 0, 0], ["Ba", "2d", "1/3", "2/3", 0.3501], ["Mn", "1b", 0, 0, 0.5], ["Ti", "2d", "1/3", "2/3", 0.784], ["O", "2d", "1/3", "2/3", 0.0214], ["O", "6i", 0.1683, 0.8317, 0.6849]], "relaxed_in": "r²SCAN+U (U = 1.7 eV on Mn and 1.4 eV on Ti)", "starting_structure": "a calculated one from the Alexandria database"}, "values": {"mean_charges_e": {"Ba": 1.58, "Mn": 1.56, "Ti": 2.19, "O": -1.34}, "charges_of_unlike_sites_e": {"Ba1": 1.63, "Ba2": 1.56}, "mean_basin_volumes_Å3": {"Ba": 23.7, "Mn": 9.8, "Ti": 8.1, "O": 15.7}}, "ground_state": {"method": "r²SCAN+U", "program": "our DFT code", "energy_above_hull_meV_per_atom": 25, "magnetic_order": "ferromagnetic", "kind_of_order_is_decided_in_this_method": false}, "notes_on_the_results": {"notes": ["The remaining notes are on the crystal's structure and ground state.", "The magnetic order is undecided, since the lowest states are too close to rank with confidence.", "The gap depends on the order: in r²SCAN+U and on the same k-points, another state, with opposed spins and no net moment, has a gap that is 0.05 eV wider."]}, "run_times": {"this_property": ["Our DFT code, r²SCAN+U single point with Bader charges (14 atoms, 288 k-points, spin-polarised): 18 s on 16 vCPUs (AMD EPYC)."]}}